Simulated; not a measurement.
{"formula": "TaNbV2O6", "space_group": "R3", "property": "phonon spectrum", "method": {"name": "harmonic phonons by finite displacements in r²SCAN+U", "program": "The DFT code for the forces and phonopy 4.13 for the dynamical matrices, with our own scripts for the force constants, their interpolation and the sums", "known_error": "In our tests of r²SCAN on magnetic insulators, mostly with a U, the highest optical frequency at Γ, without any longitudinal shift, was typically 1% from the measured one and at worst 35% (17 crystals), and the entropy, which lacks the spins' part, up to 22% too low (4). Those tests had phonopy's usual interpolation, and not this one, which hasn't been tested against measurement. It's least sure for the softest sound waves, which it can make too stiff or too soft, and so for the displacements, above all in layers, chains or molecules."}, "notes": ["The force constants are from frozen waves at 8 distinct wavevectors, on a superlattice that is at least 10 Å across.", "Its magnetic state has less symmetry than its space group, as has any distortion that comes with it, which can split modes, and where it makes two kinds of one named point, the softer is listed.", "The LO–TO splitting is from Born charges and ε∞ found by perturbation theory with PBEsol+U, on the crystal as relaxed in PBEsol+U, with a U of 3.5 eV on Nb and 2.4 eV on V, so the longitudinal modes and the highest frequency are less sure than the rest.", "The optical frequencies at Γ are without the shift of the longitudinal modes.", "The sums over the modes are given whether or not the crystal survives to each temperature, and leave out anharmonicity, thermal expansion and the spins' part.", "An instability between the calculated wavevectors could be missed, as could a weak one to a uniform strain.", "The Debye temperature is that of a Debye spectrum with the same mean frequency, and can lie far from the usual one, which rests on the sound waves.", "Wavevectors q are in the reciprocal axes of the conventional cell.", "The values leave out spin–orbit coupling.", "The remaining notes are on the crystal's structure and ground state.", "r²SCAN+U can choose the wrong magnetic order, or give one to a crystal that really has none."], "caution": "The crystal's structure or ground state is in some doubt; see the notes after the results.", "values": {"has_imaginary_modes": false, "highest_frequency_cm-1": 681, "optical_frequencies_at_gamma_cm-1": [152, 157, 178, 213, 219, 226, 254, 266, 278, 289, 308, 314, 342, 355, 368, 425, 439, 444, 459, 471, 493, 521, 532, 538, 606, 616, 659], "highest_longitudinal_frequency_at_gamma_cm-1": 681, "frequencies_at_zone_boundary_cm-1": {"q = (0, 1/2, 1)": [74, 95, 117, 127, 156, 168, 189, 200, 213, 245, 274, 288, 297, 299, 319, 349, 358, 372, 430, 439, 443, 462, 483, 499, 517, 529, 558, 611, 634, 671], "q = (0, 0, 3/2)": [101, 107, 146, 148, 157, 190, 194, 208, 226, 235, 241, 257, 292, 302, 331, 338, 351, 356, 430, 450, 454, 467, 478, 516, 549, 554, 588, 598, 607, 671], "q = (1/2, 0, 1/2)": [102, 115, 130, 144, 148, 171, 218, 223, 225, 239, 248, 263, 287, 291, 316, 328, 356, 375, 441, 445, 454, 457, 489, 505, 543, 557, 566, 604, 621, 662]}, "dispersion_cm-1": {"(ζ, 0, 0)": {"ζ = 0": [0, 0, 0, 157, 175, 178, 213, 221, 227, 254, 267, 281, 292, 308, 316, 344, 355, 373, 435, 440, 447, 466, 492, 505, 521, 535, 570, 608, 655, 660], "ζ = 3/4*": [74, 101, 130, 153, 159, 181, 199, 212, 222, 234, 257, 268, 289, 302, 320, 337, 357, 371, 434, 446, 454, 459, 477, 511, 531, 550, 567, 602, 632, 668], "ζ = 3/2": [85, 96, 107, 142, 151, 172, 183, 196, 216, 241, 261, 291, 297, 306, 330, 344, 360, 375, 433, 443, 447, 464, 472, 498, 517, 531, 550, 621, 632, 666]}, "(ζ, ζ, 0)": {"ζ = 0": [0, 0, 0, 155, 176, 181, 213, 221, 226, 254, 266, 284, 289, 308, 315, 342, 356, 374, 429, 441, 449, 471, 493, 508, 521, 533, 566, 612, 652, 659], "ζ = 1/3*": [98, 112, 118, 143, 150, 165, 173, 218, 240, 248, 265, 276, 287, 299, 317, 335, 362, 373, 435, 444, 450, 465, 478, 498, 529, 546, 566, 607, 619, 664], "ζ = 1/2": [74, 95, 117, 127, 156, 168, 189, 200, 213, 245, 274, 288, 297, 299, 319, 349, 358, 372, 430, 439, 443, 462, 483, 499, 517, 529, 558, 611, 634, 671]}, "(0, 0, ζ)": {"ζ = 0": [0, 0, 0, 152, 158, 186, 213, 220, 228, 254, 266, 278, 290, 313, 323, 343, 356, 368, 425, 439, 446, 463, 471, 515, 532, 537, 605, 607, 627, 681], "ζ = 3/4*": [62, 68, 101, 147, 168, 183, 204, 214, 219, 249, 259, 276, 290, 303, 328, 339, 354, 362, 427, 444, 451, 464, 475, 516, 539, 544, 598, 602, 619, 676], "ζ = 3/2": [101, 107, 146, 148, 157, 190, 194, 208, 226, 235, 241, 257, 292, 302, 331, 338, 351, 356, 430, 450, 454, 467, 478, 516, 549, 554, 588, 598, 607, 671]}}, "density_of_states": {"bin_width_cm-1": 40, "percent_of_modes": [0, 2, 6, 7, 8, 8, 8, 9, 7, 4, 3, 12, 5, 8, 3, 6, 4, 0]}, "mean_frequency_cm-1": 349, "mean_frequency_by_element_cm-1": {"Ta": 164, "Nb": 208, "V": 254, "O": 436}, "debye_temperature_of_the_mean_frequency_K": 670, "widest_gap_cm-1": 40, "branch_groups": [{"branches": 18, "range_cm-1": [0, 385], "kinetic_energy_percent": {"O": 38, "V": 30, "Nb": 16, "Ta": 16}}, {"branches": 12, "range_cm-1": [425, 681], "kinetic_energy_percent": {"O": 92}}], "zero_point_energy_meV_per_atom": 65.0, "vibrational_free_energy_meV_per_atom": {"50 K": 65, "100 K": 64, "200 K": 56, "298 K": 40, "600 K": -44, "1000 K": -211}, "vibrational_entropy_J_per_K_mol_atoms": {"50 K": 0.9, "100 K": 4.0, "200 K": 11.7, "298 K": 18.6, "600 K": 33.8, "1000 K": 46.0}, "isochoric_heat_capacity_J_per_K_mol_atoms": {"50 K": 2.2, "100 K": 7.2, "200 K": 15.2, "298 K": 19.3, "600 K": 23.3, "1000 K": 24.3}, "isochoric_specific_heat_at_298_K_J_per_g_K": 0.41, "mean_on_site_force_constant_N_per_m": {"Ta": 407, "Nb": 285, "V": 225, "O": 198}, "rms_displacement_along_one_axis_at_298_K_Å": {"Ta": 0.058, "Nb": 0.06, "V": 0.066, "O": 0.075}, "rms_displacement_along_one_axis_at_0_K_Å": {"Ta": 0.027, "Nb": 0.033, "V": 0.039, "O": 0.054}, "rms_displacement_by_axis_at_298_K_Å": {"Ta": {"c": 0.056, "perpendicular to c": 0.059}, "Nb": {"c": 0.057, "perpendicular to c": 0.062}, "V": {"c": 0.065, "perpendicular to c": 0.067}, "O": {"c": 0.076, "perpendicular to c": 0.075}}}, "structure": {"cell": {"a": 5.176, "c": 14.615}, "sites": [["Ta", "3a", 0, 0, 0], ["Nb", "3a", 0, 0, 0.4988], ["V", "3a", 0, 0, 0.3107], ["V", "3a", 0, 0, 0.8094], ["O", "9b", 0.0199, 0.3349, 0.069], ["O", "9b", 0.0344, 0.6759, 0.5749]], "relaxed_in": "r²SCAN+U (U = 1 eV on V)", "starting_structure": "a calculated one from the Alexandria database"}, "ground_state": {"method": "r²SCAN+U", "program": "dft", "energy_above_hull_meV_per_atom": 92, "magnetic_order": "antiferromagnetic", "kind_of_order_is_decided_in_this_method": false}, "notes_on_the_results": {"notes": ["For the interpolation, each force constant, apart from the dipoles' part, which is summed by Ewald's method, is shared among its pair's periodic images, with weights that fall as the seventh power of their distance, and the shares are then adjusted to meet Born and Huang's conditions of rotational invariance and zero stress. That leaves the modes at the superlattice's own wavevectors as they were calculated.", "The zone's boundary is listed only where a wave doubles the cell. The softest mode there has 40% of its kinetic energy on Ta, 24% on V, 18% on O and 17% on Nb.", "The forces are those of its calculated antiferromagnetic order at 0 K.", "The dispersion's lines are in the reciprocal axes of the conventional cell, and run from Γ up to the wave that doubles the primitive cell. A point with * is interpolated, which is least sure for the lowest branches, and can make a real mode imaginary, or an imaginary one real. At ζ = 0 the longitudinal modes have their shift for that direction. The moments make some equivalent directions unlike. Each line is only one of those, and its indices don't say which.", "The remaining notes are on the crystal's structure and ground state.", "In its magnetic order, a distortion strains the crystal by up to 1.5% and shifts atoms by up to 0.05 Å, which is averaged out in the structure that is given.", "The crystal has moments on Nb, which has no U, and in our tests on such compounds the gap in r²SCAN+U was typically a third of HSE06's."]}, "run_times": {"this_property": ["r²SCAN+U single point, 280 runs (spin-polarised): from 29 s (20 atoms, 256 k-points) to 2.4 min (40 atoms, 128 k-points) on 16 vCPUs (AMD EPYC), summing to 7.1 h.", "PBEsol+U single point, 4 runs (20 atoms, spin-polarised): from 17 s (24 k-points, light settings) to 32 s (48 k-points) on 4 vCPUs (AMD EPYC), summing to 91 s.", "PBEsol+U single point (20 atoms, 196 k-points, spin-polarised): 47 s on 16 vCPUs (AMD EPYC).", "PBEsol+U search for the lowest filling of the orbitals, 2 runs (20 atoms, 18 k-points, spin-polarised, light settings): 15 to 76 s each on 4 vCPUs (AMD EPYC).", "PBEsol+U relaxation (20 atoms, 48 k-points, spin-polarised, 7 steps): 23 s on 16 vCPUs (AMD EPYC).", "PBEsol+U single point with band energies, 3 runs (20 atoms, 196 k-points, spin-polarised): from 43 s (bands at 30 k-points) to 56 s (bands at 146 k-points) on 16 vCPUs (AMD EPYC), summing to 2.5 min.", "PBEsol+U DFPT permittivity and Born charges with their ground state (20 atoms, 108 k-points, further k-points of its own for the field's response, spin-polarised): 4.2 min on 16 vCPUs (AMD EPYC).", "phonopy, phonon spectrum and thermal properties from given force constants (10 atoms): 8 s on 4 vCPUs (AMD EPYC).", "phonopy, phonon spectrum and thermal properties from given force constants (10 atoms): 47 s on 1 vCPU (Intel Xeon).", "phonopy, phonon density of states from given force constants (10 atoms): 20 s on 1 vCPU (Intel Xeon).", "phonopy, phonon dispersion from given force constants (10 atoms): 1 s on 1 vCPU (Intel Xeon).", "Together these used 115 vCPU-hours."]}}